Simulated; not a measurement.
{"formula": "CdBrF", "space_group": "P2_1/m", "property": "relaxed structure and formation energy", "method": {"name": "r²SCAN+rVV10", "program": "dft", "known_error": "On layered crystals in our tests, it missed measured formation enthalpies by 0.08 eV per atom and volumes by 1.9% on average; but in 131 F-rich crystals, r²SCAN+rVV10, mostly without a U, made every volume smaller than the measured one, by 6% on average. Its competing phases and elements may have used any of our builds. Put on one zero, their energies agreed within 0.13 meV per atom in nine of ten, but about one magnetic run in fifty ended in another state."}, "notes": ["The hull is built from a list of measured and predicted phases of these elements, in the same method. Most of those were relaxed by a learned potential and then loosely by DFT, which in a few left the potential's cell as it was.", "The formation energy is relative to hcp Cd, solid Br₂ and F₂ molecules.", "Our list of phases has no other structure of this formula, so none was compared.", "The gap of a halide in r²SCAN+rVV10 is typically 25 to 35% too narrow, by our tests."], "values": {"formation_energy_eV_per_atom": -1.72, "energy_above_hull_meV_per_atom": 69, "cohesive_energy_eV_per_atom": 2.95, "band_gap_eV": 3.0, "gap_is_direct": true, "least_direct_gap_eV": 3.0, "density_g_per_cm3": 5.2, "volume_Å3_per_atom": 22.48, "magnetic_order": "none", "dimensions_of_bonding": 2, "is_polar": false, "nearest_neighbours_Å": {"Cd–F": 2.22, "Cd–Br": 2.72}, "neighbours": {"Cd": "3 F (1 at 2.22 and 2 at 2.27 Å) and 3 Br (1 at 2.72 and 2 at 2.77 Å)", "Br": "3 Cd (1 at 2.72 and 2 at 2.77 Å)", "F": "3 Cd (1 at 2.22 and 2 at 2.27 Å)"}, "shortest_distances_of_other_pairs_Å": {"Cd–Cd": 3.55}, "lowest_mixture_of_other_formulas": [{"formula": "CdBr2", "space_group": "P6_3mc", "share_of_atoms": 0.5, "formation_energy_eV_per_atom": -1.048, "structure_is_from": "the Materials Project"}, {"formula": "CdF2", "space_group": "Fm-3m", "share_of_atoms": 0.5, "formation_energy_eV_per_atom": -2.529, "structure_is_from": "the Materials Project"}], "energy_above_that_mixture_meV_per_atom": 69}, "structure": {"cell": {"a": 6.215, "b": 3.78, "c": 6.315, "beta": 114.61}, "sites": [["Cd", "2e", 0.2349, 0.25, 0.4841], ["Br", "2e", 0.6945, 0.25, 0.8018], ["F", "2e", 0.8436, 0.25, 0.3625]], "relaxed_in": "r²SCAN+rVV10", "before_relaxation": {"source": "a calculated one from the Alexandria database", "space_group": "P2_1/m", "cell": {"a": 6.399, "b": 3.851, "c": 6.955, "beta": 114.34}, "sites": [["Cd", "2e", 0.2365, 0.25, 0.491], ["Br", "2e", 0.6912, 0.25, 0.7701], ["F", "2e", 0.8475, 0.25, 0.3671]]}}, "notes_on_the_results": {"notes": ["DFT reaches this structure both by itself and after a learned potential has taken the relaxation's first steps. No distortion of lower symmetry was looked for, except any that an order of spins or orbitals brings, so the crystal may be unstable against one.", "Through its 3 Br and 3 F, Cd shares edges with 6 Cd.", "The strongest bonds, judged by their lengths, form layers, and the shortest contact between those is Br–F at 3.27 Å.", "No moments survive from a start with parallel spins.", "The band gap is direct, at Γ."]}, "run_times": {"relaxation_and_ground_state": ["The learned potential PET-MAD, first guess at the structure, which DFT may not use (6 atoms): 16 s on 4 vCPUs (AMD EPYC).", "r²SCAN+rVV10 single point, 2 runs (6 atoms, spin-polarised): 6 s (72 k-points) and 8 s (60 k-points) on 4 vCPUs.", "r²SCAN+rVV10 relaxation, 3 runs (6 atoms): from 5 s (45 k-points, 6 steps) to 13 s (48 k-points, 6 steps) on 4 vCPUs, summing to 26 s.", "r²SCAN+rVV10 relaxation (6 atoms, 288 k-points, 3 steps): 7 s on 16 vCPUs (Intel Xeon).", "r²SCAN+rVV10 single point with band energies, 2 runs (6 atoms, 72 k-points): 4 s (bands at 15 k-points) and 7 s (bands at 151 k-points) on 4 vCPUs (AMD EPYC).", "Together these used 6.3 vCPU-minutes."]}}